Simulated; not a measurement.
{"formula": "BaCa2WN4", "space_group": "Pbca", "property": "Bader charges", "method": {"name": "r²SCAN, with Bader's analysis of the density", "program": "our DFT code", "known_error": "In our tests on over 100 crystals, our DFT code's and VASP's mean charges of an element differed by 0.01 e in the median, and by about 0.3 e at most, in perchlorates, where our DFT code's match a calculation with all the electrons."}, "notes": ["A Bader charge is not an oxidation state: in a salt it's usually smaller, and in an alloy it also counts how the atoms share the space.", "Our own script averages the atoms' charges, and gives any maximum of the density on a bond between two like atoms of a non-metal or metalloid to those atoms.", "The values leave out spin–orbit coupling.", "The remaining notes are on the crystal's structure and ground state.", "The gap in r²SCAN is typically 20 to 30% too narrow, by our tests."], "structure": {"cell": {"a": 9.363, "b": 11.661, "c": 10.233}, "sites": [["Ba", "8c", 0.1801, 0.1215, 0.2383], ["Ca", "8c", 0.0333, 0.1032, 0.6219], ["Ca", "8c", 0.1245, 0.6327, 0.5399], ["W", "8c", 0.1984, 0.1116, 0.9024], ["N", "8c", 0.0592, 0.0092, 0.8441], ["N", "8c", 0.1111, 0.2318, 0.9946], ["N", "8c", 0.179, 0.5279, 0.0101], ["N", "8c", 0.1992, 0.6671, 0.76]], "relaxed_in": "r²SCAN", "starting_structure": "a calculated one from the Materials Project"}, "values": {"mean_charges_e": {"Ba": 1.43, "Ca": 1.5, "W": 2.25, "N": -1.67}, "mean_basin_volumes_Å3": {"Ba": 25.9, "Ca": 13.1, "W": 12.2, "N": 18.9}}, "ground_state": {"method": "r²SCAN", "program": "our DFT code", "energy_above_hull_meV_per_atom": 0, "magnetic_order": "none"}, "run_times": {"this_property": ["Our DFT code, r²SCAN single point with Bader charges (64 atoms, 36 k-points): 39 s on 16 vCPUs (AMD EPYC)."]}}